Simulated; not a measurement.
{"formula": "TiS3", "space_group": "Cmcm", "property": "one free layer's structure and bands, and the energy to peel it off the crystal", "method": {"name": "r²SCAN+rVV10, with HSE06 for the gap that is marked so", "program": "dft", "known_error": "In our tests its exfoliation energies lay within the wide scatter of measurements for three crystals and 35% under the one measurement for a fourth, the gaps of 11 monolayers were on average a fifth narrower than tunnelling spectra give on a substrate (which itself narrows them), and the ionisation energies of three dichalcogenides were within 0.15 eV of the usual values on a substrate, so that with the narrow gaps their affinities came out 0.4 to 0.6 eV too large, while wide-gap BN's ionisation energy was 1.5 eV too small. Those tests were all without HSE06."}, "notes": ["The layer's values leave out spin–orbit coupling.", "The shortest contact between the crystal's layers is S–S.", "The layer was relaxed with about 14 Å of vacuum between its images, keeping its symmetry, and wasn't tested for distortions or unstable vibrations. Its cell is converged to about 0.3% by its stress, with any steps made between relaxations in fixed cells.", "The space group and the ground state are the bulk crystal's, as are the sizes of the errors in the later notes, though their warnings about the method hold for the layer too."], "caution": "Some of these results are doubtful; see the notes after them.", "structure": {"free_layer": {"layer_group_in_its_standard_setting": "pmmn", "cell": {"a": 3.401, "b": 5.006, "gamma": 90.0}, "columns": ["element", "x", "y", "height_Å"], "atoms": [["Ti", 0.25, 0.75, -1.331], ["Ti", 0.75, 0.25, 1.331], ["S", 0.75, 0.5468, -2.832], ["S", 0.75, 0.9533, -2.832], ["S", 0.25, 0.25, -0.437], ["S", 0.75, 0.75, 0.437], ["S", 0.25, 0.0468, 2.832], ["S", 0.25, 0.4532, 2.832]], "relaxed_in": "r²SCAN+rVV10"}, "bulk_crystal": {"cell": {"a": 4.993, "b": 17.749, "c": 3.404}, "sites": [["Ti", "4c", 0, 0.175, 0.25], ["S", "4c", 0, 0.7253, 0.25], ["S", "8g", 0.204, 0.9095, 0.25]], "relaxed_in": "r²SCAN+rVV10", "starting_structure": "a calculated one from the Alexandria database"}}, "values": {"exfoliation_energy_meV_per_Å2": 19.6, "exfoliation_energy_meV_per_atom": 42, "exfoliation_energy_from_a_better_stacking_meV_per_Å2": 22.2, "layer_band_gap_eV": 0.52, "layer_gap_is_direct": true, "layer_valence_top_at": "Γ", "layer_conduction_bottom_at": "Γ", "layer_band_gap_hse06_eV": 1.12, "layer_ionisation_energy_eV": 5.59, "layer_electron_affinity_eV": 5.07, "layer_magnetic_order": "none", "layer_thickness_between_outermost_nuclei_Å": 5.66, "layer_strain_when_freed_percent": {"least": -0.1, "greatest": 0.3}, "layer_spacing_in_the_crystal_Å": 8.87, "shortest_contact_between_layers_Å": 3.64}, "ground_state": {"method": "r²SCAN+rVV10", "program": "dft", "energy_above_hull_meV_per_atom": 5, "magnetic_order": "none"}, "notes_on_the_results": {"notes": ["By an estimate from runs of rigid layers, the crystal would gain 2.5 meV/Å² by sliding its layers to another stacking.", "Where the edges lie is less sure than the gap, since other valleys may come close.", "In HSE06, by the DFT code, at the same positions and without spin–orbit coupling, the layer's gap is 1.12 eV, direct or nearly so. The crystal's gap in HSE06 is 1.00 eV.", "The remaining notes are on the crystal's structure and ground state.", "The crystal lies 5 meV per atom above another structure of this formula, a measured one (COD 1520546) in space group P2_1/m.", "In r²SCAN+rVV10, a gap as narrow as this crystal's is often half the real one, or less."]}, "run_times": {"this_property": ["r²SCAN+rVV10 single point, 18 runs (8 atoms): from 10 s (63 k-points, cell with vacuum) to 20 s (315 k-points) on 4 vCPUs, summing to 4.5 min.", "r²SCAN+rVV10 single point, 8 runs (8 atoms, 315 k-points): 7 to 11 s each on 16 vCPUs, summing to 68 s.", "r²SCAN+rVV10 relaxation in a fixed cell, 4 runs (8 atoms, 63 k-points, cell with vacuum): from 6 s (3 steps) to 8 s (5 steps) on 16 vCPUs, summing to 28 s.", "r²SCAN+rVV10 single point with band energies (8 atoms, 54 k-points, bands at 80 k-points, cell with vacuum): 8 s on 16 vCPUs (AMD EPYC).", "r²SCAN+rVV10 single point with band energies (8 atoms, 54 k-points, bands at 9 k-points, cell with vacuum): 8 s on 4 vCPUs (AMD EPYC).", "HSE06 single point with band energies, 2 runs (8 atoms, bands at 1 k-point): 14 s (96 k-points) and 15 s (50 k-points) on 16 vCPUs (AMD EPYC).", "Together these used 54 vCPU-minutes."]}}